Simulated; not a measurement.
{"formula": "Ba2Zr3S8", "space_group": "C2/m", "property": "orbital make-up of the electronic states", "method": {"name": "r²SCAN+rVV10, with Löwdin's projections of the states", "program": "our DFT code", "known_error": "In our tests on 61 crystals, our DFT code and VASP agreed within 0.05 eV on a centre and 1 point on a share nine times in ten, but another choice of orbitals often changes a share by 10 to 60% of itself, and typically moves a centre by 0.1 eV, or by 0.3 for an early metal's d and 0.7 for a metal's p."}, "notes": ["Our DFT code projects the states on free atoms' orbitals, made orthogonal by Löwdin's method, and our own script averages over energy, so counts and shares are approximate.", "A shell's centre is the mean energy of the middle 80% of its filled states, over all its element's atoms, and its marks are the means around their 10% and 90% points. Its count includes its share of the bonds, so a formally empty shell has one too.", "Energies are from the valence-band top, and states are counted down to −17 eV. A shell may have gaps between its marks, so its centre is a mean and needn't be a level. Weight in a distant band can pull a mark far out, and the centre too.", "The shares of the highest filled and the lowest empty state are means over any states that are degenerate with them. Those within 0.3 eV can differ, since a flatter band nearby can outweigh that state.", "The rest of the states lies in shells that aren't named, such as most elements' outer s, or in no orbital, as between the atoms. Most metals' empty p shells aren't projected on, so their neighbours' counts and shares take in part of that weight.", "The empty d shell of Ba is projected on for the shares, and not for the counts.", "The d shell of Ba is wide enough to take in part of the neighbours' states, so its weight in the filled states can be too high.", "These states are calculated without spin–orbit coupling, which would split Ba 5p.", "The remaining notes are on the crystal's structure and ground state.", "The gap in r²SCAN+rVV10 is typically 20 to 30% too narrow, by our tests."], "values": {"filled_shells": {"Ba 5p": {"electrons_per_atom": 6.0, "centre_eV": -11.88, "lower_mark_eV": -12.6, "upper_mark_eV": -10.8}, "Zr 4d": {"electrons_per_atom": 2.5, "centre_eV": null, "lower_mark_eV": null, "upper_mark_eV": -1.3}, "S 3p": {"electrons_per_atom": 4.9, "centre_eV": -1.83, "lower_mark_eV": -3.2, "upper_mark_eV": -0.4}}, "shares_within_0.3_eV_of_the_valence_band_top_percent": {"S 3p": 92, "Zr 4d": 3, "Ba 5d": 3, "the rest": 2}, "shares_within_0.3_eV_of_the_conduction_band_bottom_percent": {"Zr 4d": 77, "S 3p": 12, "Ba 5d": 4, "the rest": 7}, "shares_of_the_highest_filled_state_percent": {"S 3p": 94, "Ba 5d": 3, "Zr 4d": 1, "the rest": 2}, "shares_of_the_lowest_empty_state_percent": {"Zr 4d": 75, "S 3p": 11, "Ba 5d": 8, "the rest": 6}}, "structure": {"cell": {"a": 14.863, "b": 7.653, "c": 6.583, "beta": 108.23}, "sites": [["Ba", "4i", 0.2637, 0, 0.8281], ["Zr", "2a", 0, 0, 0], ["Zr", "4h", 0, 0.2618, 0.5], ["S", "4i", 0.0994, 0, 0.3977], ["S", "4i", 0.39, 0, 0.5337], ["S", "8j", 0.1001, 0.2308, 0.8928]], "relaxed_in": "r²SCAN+rVV10", "starting_structure": "a calculated one from the Alexandria database"}, "ground_state": {"method": "r²SCAN+rVV10", "program": "our DFT code", "energy_above_hull_meV_per_atom": 52, "magnetic_order": "none"}, "notes_on_the_results": {"notes": ["Part of Zr 4d lies far down, among the s bands, which pull its lower mark down to −9.6 eV, and can pull its centre too, which comes out at −3.02 eV, so neither is given as a value.", "The highest energy at which Ba 5p holds most of the states is −11.86 eV, with no empty range between that and the next filled states."]}, "run_times": {"this_property": ["Our DFT code, r²SCAN+rVV10 single point with density of states, 2 runs (13 atoms, 4×4×4 k-mesh, 9×9×9 k-mesh for the density of states): 32 to 39 s each on 16 vCPUs (AMD EPYC).", "Of these, the runs added for the analysis of the shells (methods run: r²SCAN+rVV10) used 10 vCPU-minutes.", "Of these, the runs added for the analysis of the band edges (methods run: r²SCAN+rVV10) used 8.5 vCPU-minutes.", "A calculation may also rest on runs that weren't added for it."]}}